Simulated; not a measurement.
{"formula": "Mg5Zn2In", "space_group": "I4/mcm", "property": "electric field gradients and quadrupole couplings", "method": {"name": "r²SCAN", "program": "dft", "known_error": "In our tests on 74 crystals, 83 quadrupole couplings of various elements lay typically 10% from the measured ones, and within 25% four times in five, though small ones can be far off."}, "notes": ["The gradients are for atoms at rest. Vzz is the tensor's principal value of largest size. A coupling is the size of eQVzz/h, for the isotope's tabulated quadrupole moment Q (Stone, IAEA, INDC(NDS)-0833, 2021). A site's number counts its element's sites in the structure's order.", "Spin–orbit coupling is left out, which can move the gradients at and beside In. In our tests it moved some heavy elements' by next to nothing, and Bi's in Bi₂Se₃ by over half."], "caution": "Some of these results are doubtful; see the notes after them.", "structure": {"cell": {"a": 7.091, "c": 13.165}, "sites": [["Mg", "4c", 0, 0, 0], ["Mg", "16l", 0.1654, 0.6654, 0.1449], ["Zn", "8h", 0.3739, 0.8739, 0], ["In", "4a", 0, 0, 0.25]], "relaxed_in": "r²SCAN", "starting_structure": "a calculated one from the Alexandria database"}, "values": {"sites": {"Mg1": {"Vzz_1e21_V_per_m2": 1.04, "asymmetry": 0.0, "isotope": "25Mg", "quadrupole_coupling_size_MHz": 5.0, "highest_NQR_line_MHz": 1.5}, "Mg2": {"Vzz_1e21_V_per_m2": 0.49, "asymmetry": 0.49, "isotope": "25Mg", "quadrupole_coupling_size_MHz": 2.38, "highest_NQR_line_MHz": 0.683}, "Zn": {"Vzz_1e21_V_per_m2": -2.4, "asymmetry": 0.46, "isotope": "67Zn", "quadrupole_coupling_size_MHz": 7.09, "highest_NQR_line_MHz": 2.05}, "In": {"Vzz_1e21_V_per_m2": 7.75, "asymmetry": 0.0, "Vzz_axis": "along c (towards a neighbouring Mg)", "isotope": "115In", "quadrupole_coupling_size_MHz": 145, "highest_NQR_line_MHz": 24.1}}}, "ground_state": {"method": "r²SCAN", "program": "dft", "energy_above_hull_meV_per_atom": 43, "magnetic_order": "none"}, "notes_on_the_results": {"notes": ["By Löwdin's projections, In's p orbital along the axis of Vzz holds 1.20 electrons, and the two across it 1.34 each on average. These counts move charge from anions to cations, so they compare only between sites with like neighbours, and to about 0.03 electron. In our tests an imbalance of under 0.2 electron followed the gradient poorly.", "At Mg1, Mg2 and Zn, a coarser mesh of k-points may change the gradient by up to a quarter, or by 0.04 × 10²¹ V/m² where it is small."]}, "run_times": {"this_property": ["r²SCAN single point with electric field gradients (16 atoms, 600 k-points): 15 s on 16 vCPUs (AMD EPYC).", "r²SCAN single point with electric field gradients (16 atoms, 245 k-points): 21 s on 4 vCPUs (AMD EPYC).", "r²SCAN single point (16 atoms, 245 k-points): 39 s on 4 vCPUs (AMD EPYC).", "Together these used 8.0 vCPU-minutes."]}}